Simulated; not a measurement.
{"formula": "AlAsO4", "space_group": "Cmmm", "property": "band gap", "method": {"name": "HSE06, without phonons or spin–orbit coupling, but for the values that name the coupling", "program": "dft", "known_error": "In our tests on 150 semiconductors to which it gave 1 to 4 eV, HSE06 missed the measured gap by 0.3 eV on average, and was up to about 1 eV too narrow in ionic ones."}, "caution": "The crystal's structure or ground state is in some doubt; see the notes after the results.", "values": {"band_gap_eV": 3.58, "gap_type": "direct", "valence_top_at": "Γ", "conduction_bottom_at": "Γ", "least_direct_gap_eV": 3.58, "band_gap_with_spin_orbit_eV": 3.59}, "structure": {"cell": {"a": 5.993, "b": 6.339, "c": 2.827}, "sites": [["Al", "2a", 0, 0, 0], ["As", "2c", 0.5, 0, 0.5], ["O", "4h", 0.2003, 0, 0.5], ["O", "4i", 0, 0.3099, 0]], "relaxed_in": "r²SCAN", "starting_structure": "a calculated one from the Alexandria database"}, "ground_state": {"method": "r²SCAN", "program": "dft", "energy_above_hull_meV_per_atom": 11, "band_gap_eV": 2.32, "magnetic_order": "none"}, "notes_on_the_results": {"notes": ["The gap with spin–orbit coupling is HSE06's, plus the 0.01 eV that the coupling adds to the gap in r²SCAN on this structure.", "The remaining notes are on the crystal's structure and ground state.", "The crystal lies 11 meV per atom above another structure of this formula, a measured one (COD 9008401) in space group P3_221."]}, "run_times": {"this_property": ["HSE06 single point (6 atoms, 216 k-points): 5 s on 16 vCPUs (AMD EPYC).", "r²SCAN+SOC single point with band energies (6 atoms, 168 k-points, with a search for the band edges over many further k-points): 5 s on 16 vCPUs (AMD EPYC).", "Together these used 2.7 vCPU-minutes.", "Of these, the runs added for a study of the band edges with spin–orbit coupling (methods run: r²SCAN+SOC) used 80 vCPU-seconds.", "A calculation may also rest on runs that weren't added for it."]}}